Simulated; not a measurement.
{"material": "amorphous SiO₂/largely crystalline HfO₂ with an oxide layer of 75% Ba and 25% Dy", "family": "dipole layers between amorphous silica and largely crystalline hafnia", "design": {"dopant": "Ba", "codopant": "Dy", "share": 25}, "added_cations_1e14_per_cm2": {"Ba": 5.44, "Dy": 1.81}, "method": "Learned potentials made this structure. NEP89 quenched the two films, and PET-MAD relaxed them, and then, with every mass set to 25 u, melted the middle of the stack at 5000 K, held it at 3200 K for 4.5 ps, cooled it to 1400 K in 9 ps and then to 100 K, and relaxed it. r²SCAN in our DFT code at 500 eV (PAW, Γ point, dipole correction) then relaxed it for up to 12 steps, towards 0.12 eV/Å. Atoms tagged 0 stayed where the potentials put them, and those tagged 2 moved as one body. The undoped stacks' and crystalline oxides' values were calculated beforehand in our DFT code, with the same PAW files. A threshold shift is the vacuum step of a blank, which is the same stack with a layer of HfO₂, less this stack's. The learned potential is poor for open 4f shells, so it melted Y in place of Dy, and only the DFT relaxation tells the two apart. There Dy is trivalent, with its 4f electrons held in the core, so their levels are left out of the gap.", "check_against_measurements": "This method missed its check: for six elements, differences between mean shifts were 0.32 V off, where 0.25 was allowed and predicting no change gives 0.44. That supports a large change's direction, and not its size. The other quantities are unchecked. No measured shift was compared for Ba. Measured with Dy alone, in other stacks: about −0.25 V from a 1 nm cap, of which an unknown share reached the interface (Van Elshocht et al., Journal of Vacuum Science and Technology B 27, 209, 2009).", "limits": "There is no silicon channel, gate metal or fixed charge, and the layer was put at the interface by hand. The potentials have no explicit long-range electrostatics. PET-MAD's energies favour large dipoles more than r²SCAN's do, so it probably exaggerates differences between layers. The slab's free faces can set its gap. The melt's height is fixed by an assumed volume for each oxide, which the added thickness mostly repeats.", "note": "This is one small glass. Its step scatters from glass to glass by 0.6 to 1.2 V, depending on the layer, so only the mean of many is a prediction. A state's shares are as our DFT code divides it among the atoms, and another division would give other shares.", "caution": "Some of these results are doubtful; see the notes after them.", "zero_of_the_shifts": "The blank only adds HfO₂ to HfO₂, which should shift nothing, yet its vacuum step lies 0.26 ± 0.05 V from that of the stack with no layer, for an unknown cause. So the zero of these shifts is unsure by about that much, and those from the blank were mostly more negative than the measured ones.", "threshold_shift_of_all_cells_V": {"mean": -1.202, "standard_error": 0.08, "cells": 128, "mean_from_the_stack_with_no_layer": -0.937}, "r2SCAN": {"vacuum_step_hafnia_less_silica_eV": 0.471, "slab_gap_eV": 3.209, "highest_filled_state_shares": {"Si": 0.0, "O": 0.91, "Hf": 0.02, "Ba": 0.06, "Dy": 0.0}, "lowest_empty_state_shares": {"Si": 0.28, "O": 0.7, "Hf": 0.0, "Ba": 0.02, "Dy": 0.0}, "threshold_shift_V": -2.388, "largest_force_left_eV_per_angstrom": 0.04, "dopants": {"Ba": {"effective_coordination_number": 5.54, "oxygen_bond_angstrom": 2.663, "share_of_its_oxygens_on_Si": 0.57, "share_of_its_oxygens_on_Hf": 0.52}, "Dy": {"effective_coordination_number": 4.95, "oxygen_bond_angstrom": 2.243, "share_of_its_oxygens_on_Si": 0.7, "share_of_its_oxygens_on_Hf": 0.4}}, "Si_O_Si_bridges": 40, "oxygens_on_one_Si": 15, "O_O_bonds": 0}, "structure_from_the_learned_potentials": {"cell_angstrom": [10.5, 10.5, 29.0], "elements": "Si Si O O Si O Si O O O O O Si O O O Si O O O O Si O O Si O O O O O Si O O O O O O Si O O Si O O O Si O O O O O O Si O Si O O O Si O Si Si O Si Si Si Si Si O Si O Si O O O O Hf O Hf O O Hf O O Hf Hf Hf O Hf Hf O Hf O O O O O O O O Hf Hf O O O Hf Hf O Hf O O O O O Hf O O Hf Hf O O O Hf O O O O O Hf O O O Hf Hf O O O O Hf Hf Hf O O O O Ba O Ba O O Dy Ba Ba O O O Ba Dy Ba O O O", "tags": "11101100101010010100111100111001100011101110011100100000011110100000011022212222111112112111122221212221221222112112221111211121112221221121212111111111111111111", "positions_angstrom": [[10.287, 4.712, 11.111], [7.358, 1.287, 11.384], [9.285, 7.699, 9.785], [8.092, 8.083, 7.508], [0.149, 2.517, 8.844], [8.193, 6.125, 15.028], [3.524, 4.917, 7.533], [3.116, 3.634, 6.589], [0.53, 6.194, 10.911], [4.098, 6.416, 5.041], [4.042, 3.191, 11.209], [0.769, 2.7, 5.612], [10.405, 7.775, 10.982], [2.774, 8.664, 6.011], [2.64, 6.227, 7.174], [7.338, 1.476, 9.691], [5.498, 5.743, 5.673], [0.289, 3.706, 9.93], [1.29, 6.825, 5.085], [4.812, 10.078, 5.605], [2.468, 0.714, 10.107], [4.721, 3.475, 9.771], [6.211, 2.327, 12.01], [6.726, 10.321, 11.836], [6.309, 0.128, 5.799], [5.06, 5.32, 7.18], [4.794, 9.985, 10.274], [2.706, 6.008, 15.102], [3.613, 4.422, 9.071], [6.863, 2.955, 7.243], [2.055, 2.389, 6.568], [4.851, 1.906, 8.976], [1.728, 4.081, 16.739], [10.346, 6.828, 7.427], [1.585, 2.335, 8.126], [8.13, 5.674, 8.521], [0.829, 9.077, 10.502], [8.033, 2.49, 16.567], [8.932, 2.543, 15.215], [6.619, 6.899, 5.617], [0.954, 0.228, 10.62], [10.432, 1.065, 9.577], [8.633, 4.769, 10.905], [3.594, 10.123, 8.04], [2.75, 7.057, 5.78], [6.238, 4.023, 9.667], [6.544, 6.3, 10.857], [4.803, 8.605, 12.669], [6.418, 1.572, 5.04], [9.166, 7.465, 5.186], [8.684, 1.688, 12.121], [3.431, 10.082, 6.434], [10.021, 4.987, 5.675], [7.791, 7.989, 5.9], [2.642, 0.963, 6.07], [6.151, 4.342, 5.066], [6.517, 0.387, 7.384], [2.873, 5.285, 16.539], [0.035, 4.144, 12.605], [3.841, 0.398, 9.395], [4.631, 2.283, 12.49], [9.66, 3.036, 7.595], [7.352, 5.287, 9.959], [9.029, 7.041, 8.347], [10.364, 6.546, 5.816], [6.956, 3.012, 5.609], [6.589, 1.735, 8.27], [8.534, 3.008, 5.213], [9.867, 3.431, 6.02], [9.82, 7.918, 12.446], [5.09, 9.94, 11.89], [7.341, 9.453, 5.347], [6.002, 7.493, 23.954], [8.394, 9.242, 21.946], [3.194, 0.492, 23.901], [5.585, 3.832, 18.526], [5.673, 2.243, 22.143], [9.811, 0.489, 22.432], [6.001, 0.493, 23.954], [3.145, 9.244, 21.944], [0.626, 7.674, 18.34], [0.936, 8.143, 16.431], [9.688, 3.912, 20.212], [2.984, 2.312, 19.79], [0.477, 3.854, 18.436], [7.146, 9.242, 23.531], [10.149, 5.743, 18.291], [8.276, 2.381, 19.848], [4.56, 7.493, 22.427], [4.965, 5.744, 18.748], [3.107, 9.173, 19.806], [9.112, 2.691, 17.874], [5.614, 7.49, 16.498], [5.673, 5.742, 22.142], [3.144, 2.244, 21.945], [0.752, 0.489, 23.957], [3.144, 5.746, 21.945], [3.94, 0.533, 20.265], [8.442, 3.994, 23.906], [8.457, 5.857, 19.62], [1.897, 5.74, 23.532], [6.001, 3.994, 23.956], [0.422, 9.241, 22.144], [4.379, 9.209, 18.215], [7.147, 5.742, 23.532], [1.897, 2.24, 23.532], [9.715, 7.475, 20.318], [7.146, 2.242, 23.532], [0.752, 3.991, 23.96], [3.192, 3.992, 23.9], [6.813, 9.548, 18.668], [7.206, 7.44, 20.093], [8.394, 2.244, 21.948], [5.847, 7.625, 18.578], [4.539, 0.568, 16.138], [3.194, 7.493, 23.903], [9.81, 7.49, 22.432], [4.561, 3.994, 22.428], [1.938, 7.397, 19.976], [7.195, 4.206, 19.745], [9.457, 8.801, 18.163], [3.215, 5.859, 19.796], [0.422, 5.74, 22.145], [4.175, 2.27, 18.122], [4.452, 7.599, 20.297], [1.575, 9.543, 18.678], [0.421, 2.241, 22.147], [5.604, 0.505, 17.824], [4.369, 3.847, 20.271], [1.313, 1.994, 18.75], [0.754, 7.49, 23.957], [1.898, 9.239, 23.531], [9.81, 3.99, 22.433], [6.481, 1.913, 19.107], [8.443, 7.493, 23.907], [8.443, 0.491, 23.905], [5.814, 5.65, 14.11], [8.434, 9.114, 19.797], [4.561, 0.494, 22.429], [6.528, 5.807, 15.998], [5.672, 9.243, 22.141], [9.171, 0.544, 20.198], [8.394, 5.744, 21.947], [0.839, 0.715, 12.11], [3.853, 5.779, 12.8], [4.254, 0.716, 12.489], [7.276, 7.687, 12.911], [7.381, 6.214, 17.915], [1.943, 4.252, 19.719], [0.058, 2.035, 13.541], [7.7, 4.02, 13.402], [3.448, 8.733, 15.77], [7.304, 1.063, 16.737], [6.892, 3.699, 16.696], [4.224, 3.036, 13.808], [0.102, 6.576, 14.711], [3.355, 2.346, 15.806], [0.065, 0.323, 17.058], [1.486, 1.538, 15.084], [2.571, 6.302, 17.79], [4.324, 4.489, 16.608]]}, "structure_after_r2SCAN": {"cell_angstrom": [10.5, 10.5, 29.0], "elements": "Si Si O O Si O Si O O O O O Si O O O Si O O O O Si O O Si O O O O O Si O O O O O O Si O O Si O O O Si O O O O O O Si O Si O O O Si O Si Si O Si Si Si Si Si O Si O Si O O O O Hf O Hf O O Hf O O Hf Hf Hf O Hf Hf O Hf O O O O O O O O Hf Hf O O O Hf Hf O Hf O O O O O Hf O O Hf Hf O O O Hf O O O O O Hf O O O Hf Hf O O O O Hf Hf Hf O O O O Ba O Ba O O Dy Ba Ba O O O Ba Dy Ba O O O", "tags": "11101100101010010100111100111001100011101110011100100000011110100000011022212222111112112111122221212221221222112112221111211121112221221121212111111111111111111", "positions_angstrom": [[10.342, 4.825, 10.979], [7.537, 1.472, 11.304], [9.297, 7.771, 9.756], [8.092, 8.083, 7.508], [0.143, 2.502, 8.834], [8.478, 6.522, 14.686], [3.524, 4.917, 7.533], [3.116, 3.634, 6.589], [0.62, 6.228, 10.561], [4.098, 6.416, 5.041], [4.083, 3.203, 11.158], [0.769, 2.7, 5.612], [10.576, 7.798, 10.809], [2.774, 8.664, 6.011], [2.64, 6.227, 7.174], [7.439, 1.554, 9.615], [5.498, 5.743, 5.673], [0.27, 3.697, 9.891], [1.29, 6.825, 5.085], [4.812, 10.078, 5.605], [2.523, 0.787, 10.095], [4.748, 3.517, 9.739], [6.377, 2.514, 11.853], [6.908, 10.516, 11.775], [6.309, 0.128, 5.799], [5.06, 5.32, 7.18], [4.909, 10.148, 10.26], [3.123, 6.649, 14.751], [3.606, 4.439, 9.064], [6.863, 2.955, 7.243], [2.055, 2.389, 6.568], [4.885, 1.95, 8.919], [2.151, 4.742, 16.354], [10.346, 6.828, 7.427], [1.585, 2.335, 8.126], [8.13, 5.674, 8.521], [0.976, 9.093, 10.29], [8.46, 2.972, 16.312], [9.36, 2.928, 14.958], [6.619, 6.899, 5.617], [1.014, 0.229, 10.568], [10.459, 1.041, 9.538], [8.671, 4.914, 10.871], [3.594, 10.123, 8.04], [2.75, 7.057, 5.78], [6.25, 4.079, 9.621], [6.508, 6.393, 10.748], [5.005, 8.805, 12.614], [6.418, 1.572, 5.04], [9.166, 7.465, 5.186], [8.87, 1.926, 11.977], [3.431, 10.082, 6.434], [10.021, 4.987, 5.675], [7.791, 7.989, 5.9], [2.642, 0.963, 6.07], [6.151, 4.342, 5.066], [6.517, 0.387, 7.384], [3.328, 5.92, 16.174], [0.196, 4.372, 12.47], [3.875, 0.449, 9.37], [4.847, 2.478, 12.444], [9.66, 3.036, 7.595], [7.345, 5.34, 9.941], [9.029, 7.041, 8.347], [10.364, 6.546, 5.816], [6.956, 3.012, 5.609], [6.589, 1.735, 8.27], [8.534, 3.008, 5.213], [9.867, 3.431, 6.02], [10.168, 7.919, 12.322], [5.283, 10.15, 11.864], [7.341, 9.453, 5.347], [6.532, 8.123, 23.582], [8.924, 9.872, 21.575], [3.724, 1.122, 23.53], [6.137, 4.472, 18.231], [6.202, 2.873, 21.771], [10.341, 1.119, 22.06], [6.531, 1.123, 23.582], [3.674, 9.873, 21.573], [1.092, 8.293, 18.034], [1.358, 8.744, 16.121], [10.208, 4.52, 19.834], [3.498, 2.953, 19.433], [0.961, 4.459, 18.102], [7.675, 9.872, 23.16], [10.618, 6.348, 17.874], [8.764, 2.976, 19.518], [5.09, 8.123, 22.055], [5.426, 6.36, 18.372], [3.583, 9.78, 19.453], [9.573, 3.254, 17.552], [6.086, 8.11, 16.133], [6.202, 6.372, 21.77], [3.674, 2.874, 21.573], [1.282, 1.119, 23.586], [3.674, 6.376, 21.573], [4.484, 1.155, 19.828], [8.972, 4.623, 23.534], [8.948, 6.466, 19.25], [2.427, 6.37, 23.16], [6.531, 4.624, 23.584], [0.952, 9.871, 21.772], [4.812, 9.769, 17.849], [7.676, 6.372, 23.16], [2.427, 2.87, 23.16], [10.222, 8.094, 19.937], [7.676, 2.871, 23.161], [1.282, 4.62, 23.588], [3.722, 4.622, 23.528], [7.231, 10.166, 18.404], [7.711, 8.033, 19.704], [8.923, 2.873, 21.576], [6.322, 8.241, 18.217], [4.91, 1.166, 15.903], [3.723, 8.123, 23.531], [10.339, 8.12, 22.06], [5.09, 4.623, 22.056], [2.438, 8.007, 19.638], [7.705, 4.815, 19.466], [9.866, 9.367, 17.793], [3.706, 6.478, 19.436], [0.951, 6.37, 21.774], [4.696, 2.953, 17.796], [4.955, 8.214, 19.931], [1.992, 10.169, 18.414], [0.951, 2.871, 21.775], [5.98, 1.102, 17.58], [4.869, 4.484, 19.922], [1.9, 2.632, 18.257], [1.283, 8.12, 23.585], [2.428, 9.869, 23.159], [10.339, 4.62, 22.061], [6.972, 2.531, 18.808], [8.972, 8.123, 23.535], [8.973, 1.121, 23.533], [6.096, 6.096, 13.826], [8.9, 9.737, 19.44], [5.091, 1.124, 22.057], [6.814, 6.338, 15.694], [6.202, 9.873, 21.77], [9.691, 1.157, 19.812], [8.923, 6.374, 21.575], [0.867, 0.635, 12.074], [4.174, 6.202, 12.475], [4.474, 0.906, 12.539], [7.608, 7.929, 12.656], [7.798, 6.694, 17.569], [2.435, 4.861, 19.357], [0.337, 2.314, 13.333], [7.793, 4.228, 13.356], [3.837, 9.322, 15.364], [7.698, 1.569, 16.477], [7.336, 4.194, 16.354], [4.638, 3.403, 13.688], [0.42, 6.86, 14.733], [3.682, 2.919, 15.65], [0.509, 0.88, 16.76], [1.889, 2.05, 14.779], [3.036, 6.919, 17.439], [4.77, 5.126, 16.229]]}, "notes_on_the_results": {"known_limit": "Where our DFT code holds a lanthanide's 4f shell in the core, it uses pslibrary's PAW files with an added f projector. That projector was set by agreement with VASP, so a repeat in VASP isn't wholly independent. "}, "run_times": ["melt and quench of 2 cells with the learned potential PET-MAD, 64 runs (161 atoms): 2,192 to 5,043 s each on 4 vCPUs (AMD EPYC, Intel Xeon).", "r²SCAN relaxation in our DFT code, 128 runs (161 atoms): 113 to 1,314 s each on 16 vCPUs (AMD EPYC, Intel Xeon).", "HSE06 single point in our DFT code, 4 runs (161 atoms): 537 to 1,134 s each on 16 vCPUs (AMD EPYC, Intel Xeon)."]}